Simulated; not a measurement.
{"formula": "Cs2LaCu3F12", "space_group": "R-3m", "property": "magnetic ground state among collinear orders", "method": {"name": "r²SCAN", "program": "dft", "known_error": "On oxides and halides that come out as metals without a U in our tests, it told rightly whether a magnet has a net moment or is an antiferromagnet in 25 of 44, and gave moments to 32 of 38 that have no magnetic order. Its competing phases and elements may have used any of our builds. Put on one zero, their energies agreed within 0.13 meV per atom in nine of ten, but about one magnetic run in fifty ended in another state."}, "notes": ["The moments are spins alone, and a site's is that within a sphere whose radius is about 0.4 of its atom's shortest bond.", "A label such as F1 counts that element's sites, in the structure's order.", "Without a U, r²SCAN can turn an insulating oxide or halide with moments into a metal.", "r²SCAN can give a metal moments that are too large, or that the real one lacks, and can choose the wrong order."], "caution": "Some of these results are doubtful; see the notes after them.", "structure": {"cell": {"a": 7.664, "c": 16.67}, "sites": [["Cs", "6c", 0, 0, 0.3922], ["La", "3a", 0, 0, 0], ["Cu", "9d", 0.5, 0, 0.5], ["F", "18h", 0.1206, 0.8794, 0.152], ["F", "18h", 0.1701, 0.8299, 0.9466]], "relaxed_in": "r²SCAN", "starting_structure": "a calculated one from the Alexandria database"}, "values": {"magnetic_order": "ferromagnetic", "kind_of_order_is_decided_in_this_method": false, "net_moment_μB_per_formula_unit": 4.0, "magnetisation_T": 0.16, "site_moments_μB": {"Cu": 0.96, "F1": 0.11, "F2": 0.08}, "spin_polarisation_at_fermi_level_percent": -100, "whole_band_gap_of_the_insulating_spin_eV": 4.57, "list_of_orders": [{"order": "parallel spins", "energy_meV_per_magnetic_atom": 0}, {"order": "spins opposed in none of the Cu–Cu pairs at 3.83 Å, all at 5.98 Å and none at 6.64 Å", "energy_meV_per_magnetic_atom": 0.2}, {"order": "spins opposed in 1/3 of the Cu–Cu pairs at 3.83 Å, 1/6 at 5.98 Å and 2/3 at 6.64 Å", "energy_meV_per_magnetic_atom": 11.1}, {"order": "spins opposed in 1/3 of the Cu–Cu pairs at 3.83 Å, 1/3 at 5.98 Å and 2/3 at 6.64 Å", "energy_meV_per_magnetic_atom": 11.1}]}, "ground_state": {"method": "r²SCAN", "program": "dft", "energy_above_hull_meV_per_atom": 36}, "notes_on_the_results": {"notes": ["By their coarse meshes of k-points, the list's energies can be several meV off.", "The polarisation is averaged over about 0.1 eV, and is negative since it favours the minority spin.", "The magnetic order is undecided, since the lowest states are too close to rank with confidence. One of them has opposed spins and no net moment, and the values are for another. The pairs that F bridges at over 140° are Cu–F–Cu at 3.83 Å (148°).", "This is the lowest state found from eight collinear starts. The list's distances and energies, per Cu, are from rougher runs with fewer k-points, on the structure relaxed from parallel spins. With the full k-points, and relaxed only where that promised a gain, the best other state lies 0.2 meV per Cu higher. The list leaves out further states, from +42 up.", "It is a half-metal, with its gap in the majority spin."]}}